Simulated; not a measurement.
{"formula": "Cu2ZrSn2S5", "space_group": "C2/m", "property": "elastic stiffness", "method": {"name": "r²SCAN, from the stresses under strains of about 1% with the atoms relaxed, at 0 K", "program": "dft", "known_error": "In our tests of r²SCAN on semiconductors and insulators without moments, the bulk modulus was typically 6% from the measured one (167 crystals), and the shear modulus 4%, mostly too high (57). The strained cells have tetrahedra with Blöchl's correction."}, "notes": ["The constants are the independent ones, in Voigt's notation, with x along a and y in the plane of a and b.", "The first three moduli are a polycrystal's, as Hill's means of Reuss's and Voigt's bounds, and they give the sound speeds and the Debye temperature. The hydrostatic bulk modulus is a single crystal's, in the limit of zero pressure. The minimum conductivity is Cahill's estimate of what vibrations alone would carry in the same solid fully disordered, at high temperature, and isn't the crystal's.", "An elastically stable crystal can still have unstable vibrations.", "The values leave out spin–orbit coupling.", "The remaining notes are on the crystal's structure and ground state.", "r²SCAN puts Cu's and Ag's filled d levels too high, so such a compound's gap is typically 0.6 to 1.1 eV too narrow, and can close."], "values": {"bulk_modulus_GPa": 42.0, "shear_modulus_GPa": 27.5, "young_modulus_GPa": 67.7, "poisson_ratio": 0.23, "elastically_stable": true, "elastic_constants_GPa": {"C11": 53.3, "C12": 29.1, "C13": 16.1, "C22": 118, "C23": 18.9, "C33": 106, "C44": 30.6, "C55": 17.1, "C66": 33.3, "C15": 5.0, "C25": 3.3, "C35": 3.0, "C46": 12.8}, "density_g_per_cm3": 4.97, "hydrostatic_bulk_modulus_GPa": 38.9, "bulk_modulus_bounds_GPa": [38.9, 45.0], "shear_modulus_bounds_GPa": [24.6, 30.4], "universal_anisotropy_index": 1.3, "bulk_over_shear_modulus": 1.53, "young_moduli_along_x_y_z_GPa": [44.0, 101, 99.8], "linear_compressibilities_along_x_y_z_per_TPa": [15.3, 3.82, 6.63], "longitudinal_sound_speed_km_per_s": 3.98, "transverse_sound_speed_km_per_s": 2.35, "mean_sound_speed_km_per_s": 2.61, "debye_temperature_K": 283, "minimum_lattice_thermal_conductivity_W_per_m_K": 0.64}, "structure": {"cell": {"a": 13.517, "b": 3.817, "c": 9.175, "beta": 119.58}, "sites": [["Cu", "4i", 0.4596, 0, 0.7171], ["Zr", "2a", 0, 0, 0], ["Sn", "4i", 0.1786, 0, 0.6498], ["S", "2d", 0, 0.5, 0.5], ["S", "4i", 0.152, 0, 0.3252], ["S", "4i", 0.3819, 0, 0.0329]], "relaxed_in": "r²SCAN", "starting_structure": "a calculated one, made by putting other elements into a structure from the Materials Project or the Crystallography Open Database and relaxing it with the learned potential PET-OMat"}, "ground_state": {"method": "r²SCAN", "program": "dft", "energy_above_hull_meV_per_atom": 52, "magnetic_order": "none"}, "run_times": {"this_property": ["r²SCAN relaxation in a fixed cell for the elastic constants, 9 runs (10 atoms, 15×15×15 k-mesh): from 53 s to 2.8 min (both of those: 6 steps) on 16 vCPUs (AMD EPYC), summing to 16 min.", "r²SCAN single point for the elastic constants (10 atoms, 15×15×15 k-mesh): 56 s on 16 vCPUs (AMD EPYC).", "Together these used 4.5 vCPU-hours."]}}